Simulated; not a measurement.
{"formula": "PtSiBi", "space_group": "C2/m", "property": "plasma frequency and Fermi velocity", "method": {"name": "r²SCAN", "program": "The DFT code and BoltzTraP2 26.3.1", "known_error": "In our tests on 28 metals, its plasma frequencies missed the measured ones by 13% in the median and were mostly too high, most of all in the magnets Fe and FeSn, at 1.7 and 2.6 times the measured."}, "notes": ["BoltzTraP2 interpolated the bands from 1214 irreducible k-points. The sums over the Fermi surface are at 300 K, without spin–orbit coupling. The plasma frequency is Drude's, unscreened. All electrons are taken to have one mean free path λ, which isn't calculated. Correlations that make electrons heavier are left out."], "caution": "The crystal's structure or ground state is in some doubt; see the notes after the results.", "values": {"plasma_frequency_eV": 4.8, "rms_fermi_velocity_1e5_m_per_s": 7.89, "resistivity_times_mean_free_path_1e-16_ohm_m2": 17.6, "lowest_plasma_frequency_eV": 4.11, "highest_plasma_frequency_eV": 5.76, "resistivity_times_mean_free_path_along_best_axis_1e-16_ohm_m2": 12.1, "resistivity_times_mean_free_path_along_worst_axis_1e-16_ohm_m2": 24.9}, "structure": {"cell": {"a": 8.803, "b": 3.867, "c": 7.613, "beta": 96.78}, "sites": [["Pt", "4i", 0.1865, 0, 0.286], ["Si", "4i", 0.3725, 0, 0.5438], ["Bi", "4i", 0.1281, 0, 0.8634]], "relaxed_in": "r²SCAN", "starting_structure": "a calculated one from the Alexandria database"}, "ground_state": {"method": "r²SCAN", "program": "dft", "energy_above_hull_meV_per_atom": 99, "magnetic_order": "none"}, "notes_on_the_results": {"notes": ["The plasma frequency is 5.76 eV along b, 4.38 at 11° from [10−1] and 4.11 at 3° from [101], with a root mean square of 4.80. On their own k-mesh, these sums have 0.30 states per eV and atom at the Fermi level.", "The resistivity times λ is 12.1 × 10⁻¹⁶ Ω m² along b, 21.0 at 19° from [10−1] and 24.9 at 10° from [101], with a harmonic mean of 17.6.", "The remaining notes are on the crystal's structure and ground state.", "Another structure of this formula, one built by analogy with a form of PtSiSb, in space group Pbca, lies 13 meV per atom below the crystal."]}, "run_times": {"this_property": ["r²SCAN single point with band energies (6 atoms, 360 k-points, bands at 163 k-points): 16 s on 4 vCPUs (AMD EPYC).", "r²SCAN single point with band energies, 4 runs (6 atoms, 360 k-points): from 6 s (bands at 320 k-points) to 15 s (bands at 437 k-points) on 16 vCPUs, summing to 36 s.", "BoltzTraP2, band interpolation and Boltzmann transport, 3 runs (6 atoms): from 7 s (4 bands, 163 irreducible k-points) to 18 s (5 bands, 1,214 irreducible k-points) on 4 vCPUs (Intel Xeon), summing to 34 s.", "Together these used 13 vCPU-minutes."]}}